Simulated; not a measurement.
{"formula": "HfRh3", "space_group": "Pm-3m", "property": "sound speeds, the Debye temperature, and rough estimates of the thermal conductivity", "method": {"name": "Christoffel's equation for sound, starting from the crystal as relaxed in optB88-vdW", "program": "VASP 6.6.1", "run_in": "optB88-vdW", "by_quantity": ["Debye temperature, longitudinal speed of sound, transverse speed of sound: optB88-vdW, from the elastic constants"], "in_general": "The elastic constants, from strained cells in the ground state's own method, give the speeds and the Debye temperature. Cahill's model gives the conductivity of a glass, and Slack's formula a rough one for the crystal, with no scattering calculated and the anharmonicity guessed from Poisson's ratio. In our test on 51 measured crystals, with r²SCAN's elastic constants, Slack's was typically off by a factor of 2.6, either way. The ground state's own program gives the stresses. Our own scripts fit the elastic constants to them, and apply the published formulas."}, "structure": {"cell": {"a": 3.94}, "sites": [["Hf", "1a", 0, 0, 0], ["Rh", "3c", 0, 0.5, 0.5]], "relaxed_in": "optB88-vdW", "starting_structure": "a measured one from the Crystallography Open Database"}, "values": {"longitudinal_sound_speed_of_a_polycrystal_in_km/s": 5.36, "shear_sound_speed_of_a_polycrystal_in_km/s": 2.96, "Debye_mean_of_the_sound_speeds_in_km/s": 3.27, "highest_sound_speed_in_any_direction_in_km/s": 5.66, "lowest_sound_speed_in_any_direction_in_km/s": 2.46, "acoustic_impedance_of_a_polycrystal_in_MRayl": 70.9, "Debye_temperature_from_the_elastic_constants_in_K": 392, "least_lattice_thermal_conductivity_at_300_K_by_Cahill's_model_in_W/(m_K)": 0.91, "lattice_thermal_conductivity_at_300_K_by_Slack's_formula_in_W/(m_K)": null}, "notes_on_the_results": {"notes": ["Sound, from the elastic constants by VASP's optB88-vdW: in a polycrystal 5.36 km/s lengthwise and 2.96 in shear, from a bulk modulus of 226 GPa, a shear modulus of 116 GPa and a density of 13.23 g/cm³. Its acoustic impedance is 70.9 MRayl.", "The three waves' speeds in km/s are 5.01, 3.35 and 3.35 along a. Over all directions they range from 2.46 to 5.66.", "Debye temperature: 392 K, from a mean speed of 3.27 km/s, which is over the single crystal's directions and weights the slowest waves most.", "Cahill's model gives 0.91 W/(m K) at 300 K for the conductivity that its lattice would have as a glass, which is roughly the least that it could have.", "In optB88-vdW it is a metal, whose electrons carry and scatter heat, so Slack's estimate is left out."]}, "run_times": {"this_calculation": ["The learned potential PET-OMat, finite-difference Hessian to precondition DFT's relaxation, 2 runs (4 atoms): 1 s each on 4 vCPUs (AMD EPYC).", "VASP, optB88-vdW relaxation in a fixed cell for the elastic constants, 2 runs (4 atoms, 19×19×19 k-mesh, 1 step): 4.5 to 5.0 min each on 16 vCPUs.", "Together these used 2.5 vCPU-hours."]}}